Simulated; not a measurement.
{"pair": "N–Si", "atomic_numbers": [7, 14], "series": ["Short-range repulsion between N and another atom", "Short-range repulsion between Si and another atom"], "about": "The energy of two neutral atoms as they're pushed together, over that of the separate atoms in the same method. It sets how an ion scatters and slows in plasma etching, sputtering and implantation. Each value is that of the lowest electronic state found with the nuclei at rest. A real collision can be too fast to stay in that state, and can eject electrons, and in a solid the neighbours change the last few eV.", "method": "All-electron calculations in PySCF, spin-unrestricted, with scalar relativity (spin-free X2C), Gaussian nuclei, density fitting and no spin–orbit coupling. The basis is Dyall's uncontracted all-electron triple-zeta one, to which we added even-tempered diffuse functions, and d and f functions in its gaps. It has no counterpoise correction. Of the functionals, r²SCAN is the main one, and only ωB97M-V has a term for dispersion.", "search": "At each distance r²SCAN searched the spins and the numbers of filled σ, π, δ and φ orbitals, in the like double-zeta basis, with real orbitals and the symmetry C2v. It moved one electron at a time, tried the neighbouring distances' configurations and orbitals, and tried opposite spins on the two atoms. The other methods ranked up to twelve of its configurations within 2 eV of its lowest, in that basis. Its own lowest few and each of theirs were then run in the triple-zeta basis, where each method gives its lowest. They all start from r²SCAN's orbitals, so they can miss a state that it puts higher or lacks, as where Hartree–Fock would part the two spins further, or slide into another of the same symmetry. No solution's stability was tested, so one may be a saddle point, and too high. For each free atom, up to eight within 2 eV were run in every method. A d-block atom was also run from every high-spin filling of its s and d orbitals, and of their hybrids. Under about 100 eV, Hartree–Fock then made a like search of its own for the pair, and gives the lower of its two results. MP2 and CCSD(T) weren't run on that search's states.", "correlated_methods": "CCSD(T) is unrestricted MP2 in the triple-zeta basis, plus the difference between CCSD(T) and MP2 in the double-zeta one, without its highest empty orbitals. For the pair it's the lowest over the configurations that are lowest in r²SCAN, ωB97M-V or MP2. A run with an amplitude over 0.6 has broken down, and isn't counted, for the pair or for an atom. CCSD(T) also needs the same Hartree–Fock determinant in both bases. So under 100 eV it isn't given where a jump in the difference between their MP2 correlation energies suggests otherwise, as at about 0.2% of points. MP2 and CCSD(T) correlate all 21 electrons.", "formulas": "ZBL, Kr–C and Molière aren't calculations of this pair. They're the general screened Coulomb formulas that simulators of sputtering and implantation use, with the last two on Firsov's screening length, as in SDTrimSP's manual (Mutzke et al., report IPP 2019-02).", "numerical_checks": "A sample of 89 pairs was searched again, about twice as widely. Atoms with open d shells are the hardest to search, and there is one such atom in 39 of those pairs, and two in 14. Of the sample's 1845 distances, the second search was over 0.05 eV lower at 5 (at worst by 0.08 eV, for Mg–La at 2.2 Å, or 4% of its energy of 2.11 eV), and the first at 4 (at worst by 0.12 eV, for Br–Zr at 2 Å, or 7.1% of its energy of -1.67 eV). At 24 test geometries of 12 pairs, a much finer grid, exact integrals on the same density, and dropping fewer nearly dependent functions each moved r²SCAN's repulsion by at most 0.004 eV, and at most 0.7%.", "lab_check": "This sort of pair hasn't been checked against measurements, which we have only for pairs of noble gases. Pairs of noble gases missed our check against 26 curves of 14 pairs, which were fitted to the scattering of fast beams between 1954 and 1974, and mostly come from one review (Leonas, Sov. Phys. Usp. 15, 266 (1973)). At the middles of those curves, from 0.4 to 78 eV, r²SCAN's closest approach is off by a mean 5.4% (the mark was 5%, the signed mean is +3.7% and the worst 13%), CCSD(T)'s by 5.4% and the ZBL formula's by 9.7%. In its changes between pairs, of a mean 0.61 Å, r²SCAN is off by 21% (the mark was a third), with the right sign in 219 of the 222 over 0.1 Å.", "doubts": ["Some of these results are doubtful; see the notes after them."], "free_atoms_in_r²SCAN": {"N": {"spin": 3, "highest_filled_level_eV": -8.89}, "Si": {"spin": 2, "highest_filled_level_eV": -4.9}}, "energies_eV": [{"distance_Å": 0.1, "r²SCAN": 7482.4, "LDA": 7475.9, "PBE0": 7482.2, "ωB97M-V": 7484.2, "Hartree–Fock": 7488.8, "MP2": 7483.3, "CCSD(T)": 7483.9, "ZBL": 7178.6, "Kr–C": 7540.1, "Molière": 7192.8}, {"distance_Å": 0.125, "r²SCAN": 5256.9, "LDA": 5249.8, "PBE0": 5256.1, "ωB97M-V": 5257.7, "Hartree–Fock": 5262.6, "MP2": 5256.8, "CCSD(T)": 5257.4, "ZBL": 5021.5, "Kr–C": 5300.2, "Molière": 5066.5}, {"distance_Å": 0.15, "r²SCAN": 3888.4, "LDA": 3880.7, "PBE0": 3887.7, "ωB97M-V": 3889.0, "Hartree–Fock": 3894.2, "MP2": 3888.5, "CCSD(T)": 3889.1, "ZBL": 3685.8, "Kr–C": 3912.6, "Molière": 3745.5}, {"distance_Å": 0.2, "r²SCAN": 2358.5, "LDA": 2351.1, "PBE0": 2358.1, "ωB97M-V": 2359.2, "Hartree–Fock": 2366.4, "MP2": 2359.9, "CCSD(T)": 2360.7, "ZBL": 2179.1, "Kr–C": 2348.0, "Molière": 2254.5}, {"distance_Å": 0.25, "r²SCAN": 1540.0, "LDA": 1533.7, "PBE0": 1539.9, "ωB97M-V": 1540.9, "Hartree–Fock": 1547.5, "MP2": 1541.7, "CCSD(T)": 1542.3, "ZBL": 1395.9, "Kr–C": 1532.9, "Molière": 1481.1}, {"distance_Å": 0.3, "r²SCAN": 1038.8, "LDA": 1033.4, "PBE0": 1038.6, "ωB97M-V": 1039.4, "Hartree–Fock": 1045.0, "MP2": 1039.8, "CCSD(T)": 1040.3, "ZBL": 943.0, "Kr–C": 1057.2, "Molière": 1033.4}, {"distance_Å": 0.35, "r²SCAN": 717.0, "LDA": 712.2, "PBE0": 716.7, "ωB97M-V": 717.3, "Hartree–Fock": 722.1, "MP2": 717.5, "CCSD(T)": 717.9, "ZBL": 662.2, "Kr–C": 757.8, "Molière": 753.7}, {"distance_Å": 0.4, "r²SCAN": 506.2, "LDA": 501.9, "PBE0": 505.9, "ωB97M-V": 506.4, "Hartree–Fock": 510.5, "MP2": 506.5, "CCSD(T)": 506.9, "ZBL": 479.2, "Kr–C": 559.0, "Molière": 568.3}, {"distance_Å": 0.45, "r²SCAN": 365.8, "LDA": 361.8, "PBE0": 365.4, "ωB97M-V": 365.9, "Hartree–Fock": 369.6, "MP2": 365.9, "CCSD(T)": 366.3, "ZBL": 355.3, "Kr–C": 421.6, "Molière": 439.6}, {"distance_Å": 0.5, "r²SCAN": 270.5, "LDA": 266.9, "PBE0": 270.2, "ωB97M-V": 270.6, "Hartree–Fock": 274.0, "MP2": 270.7, "CCSD(T)": 271.0, "ZBL": 268.8, "Kr–C": 323.8, "Molière": 347.0}, {"distance_Å": 0.6, "r²SCAN": 158.2, "LDA": 155.0, "PBE0": 157.8, "ωB97M-V": 158.1, "Hartree–Fock": 161.4, "MP2": 158.3, "CCSD(T)": 158.6, "ZBL": 161.4, "Kr–C": 199.3, "Molière": 225.8}, {"distance_Å": 0.7, "r²SCAN": 99.42, "LDA": 96.78, "PBE0": 99.17, "ωB97M-V": 99.33, "Hartree–Fock": 102.5, "MP2": 99.63, "CCSD(T)": 99.92, "ZBL": 102.0, "Kr–C": 128.3, "Molière": 153.1}, {"distance_Å": 0.8, "r²SCAN": 64.47, "LDA": 62.17, "PBE0": 64.28, "ωB97M-V": 64.23, "Hartree–Fock": 67.65, "MP2": 64.56, "CCSD(T)": 64.87, "ZBL": 66.88, "Kr–C": 85.51, "Molière": 106.7}, {"distance_Å": 0.9, "r²SCAN": 37.93, "LDA": 36.0, "PBE0": 37.78, "ωB97M-V": 37.7, "Hartree–Fock": 40.94, "MP2": 37.97, "CCSD(T)": 38.21, "ZBL": 45.18, "Kr–C": 58.64, "Molière": 75.78}, {"distance_Å": 1.0, "r²SCAN": 20.06, "LDA": 18.34, "PBE0": 19.97, "ωB97M-V": 19.86, "Hartree–Fock": 22.95, "MP2": 20.14, "CCSD(T)": 20.33, "ZBL": 31.23, "Kr–C": 41.15, "Molière": 54.6}, {"distance_Å": 1.1, "r²SCAN": 8.795, "LDA": 7.192, "PBE0": 8.762, "ωB97M-V": 8.637, "Hartree–Fock": 11.69, "MP2": 8.941, "CCSD(T)": 9.074, "ZBL": 22.01, "Kr–C": 29.43, "Molière": 39.78}, {"distance_Å": 1.2, "r²SCAN": 2.042, "LDA": 0.519, "PBE0": 2.055, "ωB97M-V": 1.918, "Hartree–Fock": 5.009, "MP2": 2.246, "CCSD(T)": 2.322, "ZBL": 15.76, "Kr–C": 21.38, "Molière": 29.23}, {"distance_Å": 1.3, "r²SCAN": -1.772, "LDA": -3.237, "PBE0": -1.719, "ωB97M-V": -1.864, "Hartree–Fock": 1.303, "MP2": -1.526, "CCSD(T)": -1.502, "ZBL": 11.44, "Kr–C": 15.74, "Molière": 21.64}, {"distance_Å": 1.4, "r²SCAN": -3.718, "LDA": -5.142, "PBE0": -3.633, "ωB97M-V": -3.782, "Hartree–Fock": -0.529, "MP2": -3.431, "CCSD(T)": -3.471, "ZBL": 8.413, "Kr–C": 11.71, "Molière": 16.12}], "closest_approach": {"about": "The turning point of a head-on collision with that energy in the centre-of-mass frame, by interpolating each method's energies.", "values": [{"energy_eV": 1, "distance_Å": {"r²SCAN": 1.222, "LDA": 1.19, "PBE0": 1.222, "ωB97M-V": 1.219, "Hartree–Fock": 1.312, "MP2": 1.227, "CCSD(T)": 1.228, "ZBL": 2.205, "Kr–C": 2.329, "Molière": 2.414}, "formulas'_errors_in_%_of_r²SCAN's_distance": {"ZBL": 80.5, "Kr–C": 90.6, "Molière": 97.5}, "of_the_methods_but_Hartree–Fock": {"spread_in_%_of_r²SCAN's_distance": 3.1, "against_ZBL": "all stop the atoms closer together"}}, {"energy_eV": 3, "distance_Å": {"r²SCAN": 1.182, "LDA": 1.156, "PBE0": 1.182, "ωB97M-V": 1.179, "Hartree–Fock": 1.247, "MP2": 1.185, "CCSD(T)": 1.187, "ZBL": 1.764, "Kr–C": 1.897, "Molière": 2.001}, "formulas'_errors_in_%_of_r²SCAN's_distance": {"ZBL": 49.3, "Kr–C": 60.5, "Molière": 69.3}, "of_the_methods_but_Hartree–Fock": {"spread_in_%_of_r²SCAN's_distance": 2.6, "against_ZBL": "all stop the atoms closer together"}}, {"energy_eV": 10, "distance_Å": {"r²SCAN": 1.087, "LDA": 1.07, "PBE0": 1.086, "ωB97M-V": 1.085, "Hartree–Fock": 1.121, "MP2": 1.088, "CCSD(T)": 1.09, "ZBL": 1.343, "Kr–C": 1.455, "Molière": 1.566}, "formulas'_errors_in_%_of_r²SCAN's_distance": {"ZBL": 23.6, "Kr–C": 33.9, "Molière": 44.1}, "of_the_methods_but_Hartree–Fock": {"spread_in_%_of_r²SCAN's_distance": 1.8, "against_ZBL": "all stop the atoms closer together"}}, {"energy_eV": 30, "distance_Å": {"r²SCAN": 0.939, "LDA": 0.929, "PBE0": 0.939, "ωB97M-V": 0.938, "Hartree–Fock": 0.955, "MP2": 0.939, "CCSD(T)": 0.941, "ZBL": 1.011, "Kr–C": 1.094, "Molière": 1.191}, "formulas'_errors_in_%_of_r²SCAN's_distance": {"ZBL": 7.7, "Kr–C": 16.5, "Molière": 26.9}, "of_the_methods_but_Hartree–Fock": {"spread_in_%_of_r²SCAN's_distance": 1.2, "against_ZBL": "all stop the atoms closer together"}}, {"energy_eV": 100, "distance_Å": {"r²SCAN": 0.699, "LDA": 0.693, "PBE0": 0.698, "ωB97M-V": 0.699, "Hartree–Fock": 0.706, "MP2": 0.699, "CCSD(T)": 0.7, "ZBL": 0.704, "Kr–C": 0.76, "Molière": 0.819}, "formulas'_errors_in_%_of_r²SCAN's_distance": {"ZBL": 0.8, "Kr–C": 8.8, "Molière": 17.2}, "of_the_methods_but_Hartree–Fock": {"spread_in_%_of_r²SCAN's_distance": 1.0, "against_ZBL": "all stop the atoms closer together"}}, {"energy_eV": 300, "distance_Å": {"r²SCAN": 0.4824, "LDA": 0.4803, "PBE0": 0.4822, "ωB97M-V": 0.4825, "Hartree–Fock": 0.4844, "MP2": 0.4825, "CCSD(T)": 0.4827, "ZBL": 0.4799, "Kr–C": 0.515, "Molière": 0.533}, "formulas'_errors_in_%_of_r²SCAN's_distance": {"ZBL": -0.5, "Kr–C": 6.8, "Molière": 10.4}, "of_the_methods_but_Hartree–Fock": {"spread_in_%_of_r²SCAN's_distance": 0.5, "against_ZBL": "all stop the atoms farther apart"}}, {"energy_eV": 1000, "distance_Å": {"r²SCAN": 0.305, "LDA": 0.3043, "PBE0": 0.305, "ωB97M-V": 0.3051, "Hartree–Fock": 0.3058, "MP2": 0.3051, "CCSD(T)": 0.3052, "ZBL": 0.2922, "Kr–C": 0.308, "Molière": 0.3049}, "formulas'_errors_in_%_of_r²SCAN's_distance": {"ZBL": -4.2, "Kr–C": 1.0, "Molière": 0.0}, "of_the_methods_but_Hartree–Fock": {"spread_in_%_of_r²SCAN's_distance": 0.3, "against_ZBL": "all stop the atoms farther apart"}}, {"energy_eV": 3000, "distance_Å": {"r²SCAN": 0.1746, "LDA": 0.1744, "PBE0": 0.1746, "ωB97M-V": 0.1746, "Hartree–Fock": 0.1749, "MP2": 0.1747, "CCSD(T)": 0.1747, "ZBL": 0.1684, "Kr–C": 0.1747, "Molière": 0.1706}, "formulas'_errors_in_%_of_r²SCAN's_distance": {"ZBL": -3.5, "Kr–C": 0.0, "Molière": -2.3}, "of_the_methods_but_Hartree–Fock": {"spread_in_%_of_r²SCAN's_distance": 0.2, "against_ZBL": "all stop the atoms farther apart"}}]}, "momentum_transfer_cross_section": {"about": "The classical scattering integral of 1 − cos θ over the impact area, at that energy in the centre-of-mass frame, by our own quadrature. A calculated curve counts only where it's positive, so the pair's attraction is left out. The nuclear stopping is the energy that the moving atom loses to one at rest, integrated over the impact area, and so is that area times half its loss in a head-on collision. It's for the elements' mean masses, and leaves out electronic stopping.", "values": [{"energy_eV": 100, "area_Å²": {"r²SCAN": 1.96, "LDA": 1.93, "PBE0": 1.96, "ωB97M-V": 1.96, "Hartree–Fock": 2.0, "MP2": 1.96, "CCSD(T)": 1.97, "ZBL": 1.98, "Kr–C": 2.32, "Molière": 2.74}, "formulas'_errors_in_%_of_r²SCAN's_area": {"ZBL": 1.3, "Kr–C": 18.4, "Molière": 39.7}, "nuclear_stopping": {"N on Si": {"energy_in_the_laboratory_eV": 150, "eV_Å²": {"r²SCAN": 130.0, "ZBL": 132.0}}, "Si on N": {"energy_in_the_laboratory_eV": 301, "eV_Å²": {"r²SCAN": 261.0, "ZBL": 265.0}}}}, {"energy_eV": 300, "area_Å²": {"r²SCAN": 0.98, "LDA": 0.968, "PBE0": 0.979, "ωB97M-V": 0.98, "Hartree–Fock": 0.99, "MP2": 0.98, "CCSD(T)": 0.982, "ZBL": 0.967, "Kr–C": 1.12, "Molière": 1.25}, "formulas'_errors_in_%_of_r²SCAN's_area": {"ZBL": -1.3, "Kr–C": 14.5, "Molière": 28.0}, "nuclear_stopping": {"N on Si": {"energy_in_the_laboratory_eV": 450, "eV_Å²": {"r²SCAN": 196.0, "ZBL": 193.0}}, "Si on N": {"energy_in_the_laboratory_eV": 902, "eV_Å²": {"r²SCAN": 392.0, "ZBL": 387.0}}}}, {"energy_eV": 1000, "area_Å²": {"r²SCAN": 0.41, "LDA": 0.408, "PBE0": 0.41, "ωB97M-V": 0.41, "Hartree–Fock": 0.412, "MP2": 0.41, "CCSD(T)": 0.41, "ZBL": 0.386, "Kr–C": 0.437, "Molière": 0.447}, "formulas'_errors_in_%_of_r²SCAN's_area": {"ZBL": -5.8, "Kr–C": 6.7, "Molière": 8.9}, "nuclear_stopping": {"N on Si": {"energy_in_the_laboratory_eV": 1499, "eV_Å²": {"r²SCAN": 273.0, "ZBL": 257.0}}, "Si on N": {"energy_in_the_laboratory_eV": 3005, "eV_Å²": {"r²SCAN": 547.0, "ZBL": 515.0}}}}, {"energy_eV": 3000, "area_Å²": {"r²SCAN": 0.156, "LDA": 0.155, "PBE0": 0.156, "ωB97M-V": 0.156, "Hartree–Fock": 0.156, "MP2": 0.156, "CCSD(T)": 0.156, "ZBL": 0.143, "Kr–C": 0.156, "Molière": 0.152}, "formulas'_errors_in_%_of_r²SCAN's_area": {"ZBL": -8.4, "Kr–C": 0.4, "Molière": -2.6}, "nuclear_stopping": {"N on Si": {"energy_in_the_laboratory_eV": 4496, "eV_Å²": {"r²SCAN": 311.0, "ZBL": 285.0}}, "Si on N": {"energy_in_the_laboratory_eV": 9015, "eV_Å²": {"r²SCAN": 624.0, "ZBL": 572.0}}}}]}, "electronic_states": {"about": "In r²SCAN. The screening is the energy as a share of the bare nuclei's repulsion. The spin is the excess of electrons with one spin over those with the other, or 2S. Where S² is well over S(S + 1), the determinant mixes several spin states, and its spin needn't be the true ground state's. Other methods' spins are given where their lowest configuration's differs. A dipole is positive if the second atom's end is. The next configuration's energy is over the lowest's, and is given only where one that was run lies within 1 eV. It has to differ in its numbers of σ, π, δ or φ electrons, or of doubly filled orbitals.", "values": [{"distance_Å": 0.1, "screening": 0.53, "electrons": "12 σ, 9 π", "spin": 3, "S²": 3.75, "highest_filled_level_eV": -2.5, "dipole_D": 4.47, "spin_in_other_methods": {"LDA": 1, "ωB97M-V": 1, "MP2": 1, "CCSD(T)": 1}, "next_configuration_eV": 0.26, "starts_tried": 20}, {"distance_Å": 0.125, "screening": 0.466, "electrons": "13 σ, 8 π", "spin": 1, "S²": 0.75, "highest_filled_level_eV": -2.44, "dipole_D": 4.45, "next_configuration_eV": 0.37, "starts_tried": 14}, {"distance_Å": 0.15, "screening": 0.413, "electrons": "12 σ, 9 π", "spin": 1, "S²": 0.75, "highest_filled_level_eV": -0.66, "dipole_D": -1.91, "next_configuration_eV": 0.19, "starts_tried": 8}, {"distance_Å": 0.2, "screening": 0.334, "electrons": "12 σ, 9 π", "spin": 1, "S²": 0.75, "highest_filled_level_eV": -2.03, "dipole_D": -2.15, "starts_tried": 6}, {"distance_Å": 0.25, "screening": 0.273, "electrons": "12 σ, 9 π", "spin": 1, "S²": 0.76, "highest_filled_level_eV": -3.62, "dipole_D": -2.03, "starts_tried": 6}, {"distance_Å": 0.3, "screening": 0.221, "electrons": "12 σ, 9 π", "spin": 1, "S²": 0.76, "highest_filled_level_eV": -4.07, "dipole_D": -2.03, "starts_tried": 6}, {"distance_Å": 0.35, "screening": 0.178, "electrons": "12 σ, 9 π", "spin": 1, "S²": 0.76, "highest_filled_level_eV": -3.84, "dipole_D": -2.3, "starts_tried": 7}, {"distance_Å": 0.4, "screening": 0.143, "electrons": "12 σ, 9 π", "spin": 1, "S²": 0.76, "highest_filled_level_eV": -3.55, "dipole_D": -2.55, "starts_tried": 7}, {"distance_Å": 0.45, "screening": 0.117, "electrons": "12 σ, 9 π", "spin": 1, "S²": 0.76, "highest_filled_level_eV": -3.32, "dipole_D": -2.66, "starts_tried": 7}, {"distance_Å": 0.5, "screening": 0.0959, "electrons": "12 σ, 9 π", "spin": 1, "S²": 0.76, "highest_filled_level_eV": -3.14, "dipole_D": -2.64, "starts_tried": 6}, {"distance_Å": 0.6, "screening": 0.0673, "electrons": "12 σ, 9 π", "spin": 1, "S²": 0.76, "highest_filled_level_eV": -2.89, "dipole_D": -2.45, "starts_tried": 6}, {"distance_Å": 0.7, "screening": 0.0493, "electrons": "12 σ, 9 π", "spin": 1, "S²": 0.76, "highest_filled_level_eV": -2.7, "dipole_D": -2.19, "starts_tried": 6}, {"distance_Å": 0.8, "screening": 0.0365, "electrons": "13 σ, 8 π", "spin": 1, "S²": 0.76, "highest_filled_level_eV": -2.36, "dipole_D": 0.25, "next_configuration_eV": 0.03, "starts_tried": 6}, {"distance_Å": 0.9, "screening": 0.0242, "electrons": "13 σ, 8 π", "spin": 1, "S²": 0.76, "highest_filled_level_eV": -4.64, "dipole_D": 0.73, "starts_tried": 6}, {"distance_Å": 1.0, "screening": 0.0142, "electrons": "13 σ, 8 π", "spin": 1, "S²": 0.76, "highest_filled_level_eV": -6.22, "dipole_D": 0.93, "starts_tried": 6}, {"distance_Å": 1.1, "screening": 0.00686, "electrons": "13 σ, 8 π", "spin": 1, "S²": 0.76, "highest_filled_level_eV": -6.94, "dipole_D": 1.24, "starts_tried": 5}, {"distance_Å": 1.2, "screening": 0.00174, "electrons": "13 σ, 8 π", "spin": 1, "S²": 0.76, "highest_filled_level_eV": -7.37, "dipole_D": 1.6, "starts_tried": 8}, {"distance_Å": 1.3, "screening": -0.00163, "electrons": "13 σ, 8 π", "spin": 1, "S²": 0.76, "highest_filled_level_eV": -7.66, "dipole_D": 1.95, "starts_tried": 8}, {"distance_Å": 1.4, "screening": -0.00369, "electrons": "13 σ, 8 π", "spin": 1, "S²": 0.77, "highest_filled_level_eV": -7.62, "dipole_D": 2.26, "starts_tried": 8}]}, "convergence_with_the_basis": [{"distance_Å": 0.2, "r²SCAN_eV": {"double_zeta": 2370.3, "triple_zeta": 2358.5, "quadruple_zeta": 2358.1}, "triple_over_quadruple_in_%": 0.0}, {"distance_Å": 0.5, "r²SCAN_eV": {"double_zeta": 272.9, "triple_zeta": 270.5, "quadruple_zeta": 270.4}, "triple_over_quadruple_in_%": 0.0}, {"distance_Å": 0.9, "r²SCAN_eV": {"double_zeta": 38.43, "triple_zeta": 37.93, "quadruple_zeta": 37.88}, "triple_over_quadruple_in_%": 0.1}, {"distance_Å": 1.2, "r²SCAN_eV": {"double_zeta": 2.242, "triple_zeta": 2.042, "quadruple_zeta": 2.027}, "triple_over_quadruple_in_%": 0.7}], "against_VASP": {"about": "How close VASP's PAW files can come. These are other runs than those above: r²SCAN without spin and with Fermi smearing of 0.3 eV, for the pair and its atoms, so that both codes treat spin and occupations alike. The values are free energies. VASP had its PBE-made files, a cubic box of 11 Å and the stated cutoff. Its error is against PySCF with all electrons, and includes those of its frozen cores, its overlapping spheres, its cutoff and its box, and that of PySCF's basis. The box's reached 3.5% in tests with Cs, at 3 eV. VASP's error is given as a percentage only where the all-electron repulsion is over 3 eV. A null is a run that didn't converge or finish, as VASP's may not where its spheres overlap far.", "values": [{"distance_Å": 0.6, "all_electrons_eV": 154.8, "VASP_eV": {"N and Si at 400 eV": 138.0, "N_h_GW and Si_sv_GW at 900 eV": 182.6}, "error_in_%": {"N and Si at 400 eV": -10.9, "N_h_GW and Si_sv_GW at 900 eV": 17.9}}, {"distance_Å": 0.7, "all_electrons_eV": 96.09, "VASP_eV": {"N and Si at 400 eV": 91.48, "N_h_GW and Si_sv_GW at 900 eV": 107.5}, "error_in_%": {"N and Si at 400 eV": -4.8, "N_h_GW and Si_sv_GW at 900 eV": 11.8}}, {"distance_Å": 0.8, "all_electrons_eV": 60.95, "VASP_eV": {"N and Si at 400 eV": 56.73, "N_h_GW and Si_sv_GW at 900 eV": 64.43}, "error_in_%": {"N and Si at 400 eV": -6.9, "N_h_GW and Si_sv_GW at 900 eV": 5.7}}, {"distance_Å": 0.9, "all_electrons_eV": 35.11, "VASP_eV": {"N and Si at 400 eV": 32.02, "N_h_GW and Si_sv_GW at 900 eV": 36.04}, "error_in_%": {"N and Si at 400 eV": -8.8, "N_h_GW and Si_sv_GW at 900 eV": 2.6}}, {"distance_Å": 1.0, "all_electrons_eV": 17.25, "VASP_eV": {"N and Si at 400 eV": 15.6, "N_h_GW and Si_sv_GW at 900 eV": 17.56}, "error_in_%": {"N and Si at 400 eV": -9.6, "N_h_GW and Si_sv_GW at 900 eV": 1.8}}, {"distance_Å": 1.1, "all_electrons_eV": 5.914, "VASP_eV": {"N and Si at 400 eV": 5.188, "N_h_GW and Si_sv_GW at 900 eV": 6.051}, "error_in_%": {"N and Si at 400 eV": -12.3, "N_h_GW and Si_sv_GW at 900 eV": 2.3}}, {"distance_Å": 1.2, "all_electrons_eV": -0.897, "VASP_eV": {"N and Si at 400 eV": -1.15, "N_h_GW and Si_sv_GW at 900 eV": -0.825}}, {"distance_Å": 1.3, "all_electrons_eV": -4.747, "VASP_eV": {"N and Si at 400 eV": -4.796, "N_h_GW and Si_sv_GW at 900 eV": -4.706}}, {"distance_Å": 1.4, "all_electrons_eV": -6.745, "VASP_eV": {"N and Si at 400 eV": -6.727, "N_h_GW and Si_sv_GW at 900 eV": -6.722}}, {"distance_Å": 1.5, "all_electrons_eV": -7.628, "VASP_eV": {"N and Si at 400 eV": -7.599, "N_h_GW and Si_sv_GW at 900 eV": -7.615}}, {"distance_Å": 1.6, "all_electrons_eV": -7.848, "VASP_eV": {"N and Si at 400 eV": -7.826, "N_h_GW and Si_sv_GW at 900 eV": -7.842}}, {"distance_Å": 1.8, "all_electrons_eV": -7.284, "VASP_eV": {"N and Si at 400 eV": -7.274, "N_h_GW and Si_sv_GW at 900 eV": -7.284}}]}, "notes_on_the_results": {"doubts": ["At 0.15 Å the outermost electron's level is bound by under 1 eV, if at all, so the basis may hold it too tightly."]}, "run_times": ["a free atom's levels in PySCF, in r²SCAN and then Hartree–Fock, to choose its frozen core, 2 runs (1 atoms): 2 s each on 16 vCPUs (AMD EPYC).", "all-electron runs of a free atom in PySCF: a search of its configurations in r²SCAN, and then LDA, PBE0, ωB97M-V, Hartree–Fock, MP2 and CCSD(T), 2 runs (1 atoms): 9 to 12 s each on 16 vCPUs (AMD EPYC).", "all-electron runs of the pair at each distance in PySCF: a search of its configurations in r²SCAN, and then LDA, PBE0, ωB97M-V, Hartree–Fock, MP2 and CCSD(T) (2 atoms): 580 s on 16 vCPUs (AMD EPYC).", "a search of the pair's configurations, in all-electron Hartree–Fock in PySCF (2 atoms): 27 s on 16 vCPUs (Intel Xeon).", "all-electron r²SCAN single points without spin in PySCF, of the pair and its atoms (2 atoms): 36 s on 16 vCPUs (Intel Xeon)."]}